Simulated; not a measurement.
{"formula": "Co4InAs3", "space_group": "Imm2", "property": "electric field gradients and quadrupole couplings", "method": {"name": "r²SCAN", "program": "dft", "known_error": "In our tests on 74 crystals, none a known magnet or with a U, 83 quadrupole couplings lay typically 10% from the measured ones, but small ones can be far off, and in four salts with nearly degenerate d orbitals Fe's Mössbauer splittings were mostly 1.6 to 3 times too large."}, "notes": ["The gradients are for atoms at rest. Vzz is the tensor's principal value of largest size. A coupling is the size of eQVzz/h, for the isotope's tabulated quadrupole moment Q (Stone, IAEA, INDC(NDS)-0833, 2021). A site's number counts its element's sites in the structure's order.", "Spin–orbit coupling is left out, which can move the gradients at and beside In. In our tests it moved some heavy elements' by next to nothing, and Bi's in Bi₂Se₃ by over half.", "The gradients are those of the magnetic state, whose order, uneven filling of the orbitals or slight distortion can give a site a gradient or an asymmetry that the structure's symmetry forbids. Where it makes a site's atoms differ, the largest is given. An NQR line leaves out the hyperfine field of that order, which would split it.", "The remaining notes are on the crystal's structure and ground state.", "r²SCAN puts the magnetic metals Cr, Fe and Co too low in energy beside many of their compounds, so one that has been made can seem unstable, most of all where that element is among its competing phases.", "r²SCAN can give a metal moments that are too large, or that the real one lacks, and can choose the wrong order."], "caution": "Some of these results are doubtful; see the notes after them.", "structure": {"cell": {"a": 3.466, "b": 10.774, "c": 6.009}, "sites": [["Co", "4d", 0, 0.1282, 0], ["Co", "4d", 0, 0.3565, 0.1047], ["In", "2a", 0, 0, 0.387], ["As", "2b", 0, 0.5, 0.3787], ["As", "4d", 0, 0.2823, 0.727]], "relaxed_in": "r²SCAN", "starting_structure": "a calculated one, made by putting other elements into a structure from the Materials Project or the Crystallography Open Database and relaxing it with the learned potential PET-OMat"}, "values": {"sites": {"Co1": {"Vzz_1e21_V_per_m2": 1.76, "asymmetry": 0.69, "isotope": "59Co", "quadrupole_coupling_size_MHz": 17.8, "highest_NQR_line_MHz": 3.63}, "Co2": {"Vzz_1e21_V_per_m2": 2.46, "asymmetry": 0.21, "isotope": "59Co", "quadrupole_coupling_size_MHz": 24.9, "highest_NQR_line_MHz": 5.32}, "In": {"Vzz_1e21_V_per_m2": -6.67, "asymmetry": 0.47, "isotope": "115In", "quadrupole_coupling_size_MHz": 125, "highest_NQR_line_MHz": 20.4}, "As1": {"Vzz_1e21_V_per_m2": 7.52, "asymmetry": 0.61, "Vzz_axis": "along c", "isotope": "75As", "quadrupole_coupling_size_MHz": 56.6, "highest_NQR_line_MHz": 30.0}, "As2": {"Vzz_1e21_V_per_m2": -3.31, "asymmetry": 0.89, "Vzz_axis": "at 13° to its shortest bond (to Co)", "isotope": "75As", "quadrupole_coupling_size_MHz": 24.9, "highest_NQR_line_MHz": 14.0}}}, "ground_state": {"method": "r²SCAN", "program": "dft", "energy_above_hull_meV_per_atom": 74, "magnetic_order": "antiferromagnetic"}, "notes_on_the_results": {"notes": ["By Löwdin's projections, As1's p orbital along the axis of Vzz holds 1.15 electrons, and the two across it 1.26 each on average; As2's p orbital along the axis of Vzz holds 1.24 electrons, and the two across it 1.20 each on average. These counts move charge from anions to cations, so they compare only between sites with like neighbours, and to about 0.03 electron. In our tests an imbalance of under 0.2 electron followed the gradient poorly.", "At Co1, Co2 and In, a coarser mesh of k-points may change the gradient by up to a quarter, or by 0.04 × 10²¹ V/m² where it is small.", "Where the asymmetry is near 1, Vzz's sign and axis say little."]}, "run_times": {"this_property": ["r²SCAN single point with electric field gradients, 2 runs (16 atoms, spin-polarised): 5.2 min (392 k-points) and 7.9 min (810 k-points) on 16 vCPUs (Intel Xeon).", "r²SCAN single point (16 atoms, 384 k-points, spin-polarised): 5.1 min on 16 vCPUs (Intel Xeon).", "Together these used 4.9 vCPU-hours."]}}